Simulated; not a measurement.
{"formula": "AgAuGa2Te4", "space_group": "I-4", "property": "band gap", "method": {"name": "HSE06, without phonons or spin–orbit coupling, but for the values that name the coupling", "program": "dft", "known_error": "In our tests on 80 compounds of Cu or Ag, HSE06 missed the measured gap by 0.35 eV on average, and was usually too narrow."}, "notes": ["The change that spin–orbit coupling makes to the gap is from HSE06 made self-consistent with it.", "The remaining notes are on the crystal's structure and ground state.", "The ground state's two gaps alone don't show whether spin–orbit coupling has inverted the bands."], "values": {"band_gap_eV": 0.75, "gap_type": "direct", "valence_top_at": "Γ", "conduction_bottom_at": "Γ", "least_direct_gap_eV": 0.75, "band_gap_with_spin_orbit_eV": 0.54, "least_direct_gap_with_spin_orbit_eV": 0.54}, "structure": {"cell": {"a": 6.271, "c": 12.132}, "sites": [["Ag", "2a", 0, 0, 0], ["Au", "2c", 0, 0.5, 0.25], ["Ga", "2b", 0, 0, 0.5], ["Ga", "2d", 0, 0.5, 0.75], ["Te", "8g", 0.2358, 0.2479, 0.6259]], "relaxed_in": "r²SCAN+rVV10", "starting_structure": "a calculated one from the Open Quantum Materials Database"}, "ground_state": {"method": "r²SCAN+rVV10", "program": "dft", "energy_above_hull_meV_per_atom": 21, "band_gap_eV": 0.29, "band_gap_with_spin_orbit_eV": 0.12, "magnetic_order": "none"}, "run_times": {"this_property": ["HSE06 single point, 3 runs (8 atoms): from 12 s (32 k-points) to 21 s (4×4×4 k-mesh) on 16 vCPUs (AMD EPYC), summing to 52 s.", "HSE06 single point, 3 runs (8 atoms): from 30 s (32 k-points) to 56 s (75 k-points) on 16 vCPUs (AMD EPYC), summing to 2.1 min.", "HSE06 single point with band energies, 3 runs (8 atoms, bands at 3 k-points): from 25 s (32 k-points) to 64 s (4×4×4 k-mesh) on 16 vCPUs (AMD EPYC), summing to 2.3 min.", "HSE06+SOC single point (8 atoms, 4×4×4 k-mesh): 6.4 min on 16 vCPUs (Intel Xeon).", "HSE06+SOC single point with band energies (8 atoms, 4×4×4 k-mesh, bands at 3 k-points): 3.7 min on 32 vCPUs (AMD EPYC).", "Together these used 5.1 vCPU-hours."]}}